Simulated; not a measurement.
{"formula": "TbAgTe2", "space_group": "P-42_1m", "property": "large polarons", "method": {"name": "r²SCAN+rVV10, by Fröhlich's model and Feynman's solution of it, from the band masses, the Born charges and the vibrations at Γ, with the response to a field in r²SCAN", "program": "our DFT code", "known_error": "In our tests on six simple semiconductors and halides, the electrons' coupling lay within 20% of the value that follows from measurements in five (listed by Devreese, arXiv:cond-mat/0004497) and was half of it in CuCl (whose measured phonon we took from memory), and holes, edges of d or f bands and compounds of Pb, Bi or Po weren't tested; none of those tests used our PAW files with 4f in the core."}, "notes": ["Spin–orbit coupling is left out. Where an edge is made of the levels of Te, other than s levels, it can change that carrier's mass severalfold, and the other values change with the mass.", "With 4f held in the core, the band edges are those of the other electrons, and the real crystal may have a 4f level between them.", "Masses are in electron masses, at the polar phonons' energy from each band edge, and α is the Fröhlich coupling. The model leaves out short-range forces, which can trap a carrier whatever its α.", "Here k is in the reciprocal vectors of the cell that is given.", "The remaining notes are on the crystal's structure and ground state.", "Tb is calculated as trivalent, with its 4f electrons held in the core, so their moment and levels are left out. Its PAW file is pslibrary's, regenerated with an added f projector that was set by agreement with VASP.", "r²SCAN+rVV10 puts Cu's and Ag's filled d levels too high, so such a compound's gap is typically 0.6 to 1.1 eV too narrow, and can close.", "The ground state's values with spin–orbit coupling are our DFT code's without it, plus the changes that VASP finds in r²SCAN, since our DFT code can't add it with our PAW files that hold 4f electrons in the core."], "caution": "Some of these results are doubtful; see the notes after them.", "structure": {"cell": {"a": 7.106, "c": 4.643}, "sites": [["Ag", "2a", 0, 0, 0], ["Tb", "2c", 0, 0.5, 0.1949], ["Te", "4e", 0.2031, 0.7031, 0.7099]], "relaxed_in": "r²SCAN+rVV10", "starting_structure": "a calculated one from the Materials Project"}, "values": {"electron_frohlich_coupling": 0.75, "electron_polaron_binding_meV": 14, "electron_polaron_mass_m_e": 0.41, "hole_frohlich_coupling": 0.802, "hole_polaron_binding_meV": 15, "hole_polaron_mass_m_e": 0.48, "mean_longitudinal_polar_phonon_meV": 18}, "ground_state": {"method": "r²SCAN+rVV10", "program": "our DFT code", "energy_above_hull_meV_per_atom": 0, "magnetic_order_without_4f_moments": "none"}, "repeats": [{"of": "large polarons", "report": ["Large polarons: repeated with the electronic permittivity and Born charges from finite fields in VASP with r²SCAN+rVV10, and the bands from VASP, at its own edges.", "ε∞ is 9.96 and ε₀ is 17.7, and 1/ε∞ − 1/ε₀, as a mean over directions, is 0.0440. The longitudinal polar modes that screen most lie between 15 and 21 meV.", "Electrons, at a point near k = (0, 0, 0.05): the conductivity mass is 0.35, and α uses ⟨√m⟩² = 0.37. With a mean phonon of 18 meV, α is 0.74 and the length √(ħ/2mω) is 24.0 Å. The polaron is bound by 13.5 meV, and its mass is 0.41.", "Holes, at Γ: the conductivity mass is 0.42, and α uses ⟨√m⟩² = 0.42. With a mean phonon of 18 meV, α is 0.80 and the length √(ħ/2mω) is 22.4 Å. The polaron is bound by 14.5 meV, and its mass is 0.48.", "The f projector that our DFT code uses for Tb was set by agreement with VASP, so the two codes aren't wholly independent here."]}], "notes_on_the_results": {"notes": ["ε∞ is 9.96 and ε₀ is 17.8, and 1/ε∞ − 1/ε₀, as a mean over directions, is 0.0443. The longitudinal polar modes that screen most lie between 15 and 21 meV.", "Electrons, at a point near k = (0, 0, 0.05): the conductivity mass is 0.36, and α uses ⟨√m⟩² = 0.37. Summed over the polar modes, α is 0.75, and with a mean phonon of 18 meV the length √(ħ/2mω) is 23.9 Å. The polaron is bound by 13.7 meV, and its mass is 0.41.", "Holes, at Γ: the conductivity mass is 0.42, and α uses ⟨√m⟩² = 0.42. Summed over the polar modes, α is 0.80, and with a mean phonon of 18 meV the length √(ħ/2mω) is 22.3 Å. The polaron is bound by 14.7 meV, and its mass is 0.48.", "With so narrow a calculated gap, ε∞ and a light band's mass can be far off, and the polarons' values with them."]}, "run_times": {"this_property": ["Our DFT code, r²SCAN+rVV10 finite-difference Γ-point phonons with their ground state (8 atoms, 90 k-points): 2.0 min on 16 vCPUs (AMD EPYC).", "Our DFT code, r²SCAN DFPT permittivity and Born charges with their ground state (8 atoms, 90 k-points, 1,400-point k-mesh for the field's response in a reduced basis): 2.2 min on 16 vCPUs (AMD EPYC).", "Our DFT code, r²SCAN+rVV10 single point with band energies, 3 runs (8 atoms, 48 k-points): from 9 s (bands at 1 k-point) to 31 s (bands at 49 k-points) on 4 vCPUs (Intel Xeon), summing to 71 s.", "Together these used 72 vCPU-minutes."]}}